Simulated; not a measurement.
{"formula": "Mg5Pd6Ga", "space_group": "Immm", "property": "electric field gradients and quadrupole couplings", "method": {"name": "r²SCAN", "program": "our DFT code", "known_error": "In our tests on 74 crystals, 83 quadrupole couplings of various elements lay typically 10% from the measured ones, and within 25% four times in five, though small ones can be far off."}, "notes": ["The gradients are for atoms at rest. Vzz is the tensor's principal value of largest size. A coupling is the size of eQVzz/h, for the isotope's tabulated quadrupole moment Q (Stone, IAEA, INDC(NDS)-0833, 2021). A site's number counts its element's sites in the structure's order."], "caution": "Some of these results are doubtful; see the notes after them.", "structure": {"cell": {"a": 4.451, "b": 6.245, "c": 13.332}, "sites": [["Mg", "2a", 0, 0, 0], ["Mg", "4i", 0, 0, 0.3292], ["Mg", "4j", 0.5, 0, 0.1656], ["Pd", "4h", 0, 0.2385, 0.5], ["Pd", "8l", 0, 0.2564, 0.1622], ["Ga", "2d", 0.5, 0, 0.5]], "relaxed_in": "r²SCAN", "starting_structure": "a calculated one from the Alexandria database"}, "values": {"sites": {"Mg1": {"Vzz_1e21_V_per_m2": 0.26, "asymmetry": 0.4, "isotope": "25Mg", "quadrupole_coupling_size_MHz": 1.24, "highest_NQR_line_MHz": 0.362}, "Mg2": {"Vzz_1e21_V_per_m2": 0.08, "asymmetry": 0.36, "isotope": "25Mg", "quadrupole_coupling_size_MHz": 0.382, "highest_NQR_line_MHz": 0.112}, "Mg3": {"Vzz_1e21_V_per_m2": -0.1, "asymmetry": 0.33, "isotope": "25Mg", "quadrupole_coupling_size_MHz": 0.477, "highest_NQR_line_MHz": 0.14}, "Pd1": {"Vzz_1e21_V_per_m2": -1.57, "asymmetry": 0.98, "isotope": "105Pd", "quadrupole_coupling_size_MHz": 25.0, "highest_NQR_line_MHz": 6.63}, "Pd2": {"Vzz_1e21_V_per_m2": -1.54, "asymmetry": 0.21, "isotope": "105Pd", "quadrupole_coupling_size_MHz": 24.5, "highest_NQR_line_MHz": 7.29}, "Ga": {"Vzz_1e21_V_per_m2": -0.8, "asymmetry": 0.86, "Vzz_axis": "along c", "isotope": "69Ga", "quadrupole_coupling_size_MHz": 3.32, "highest_NQR_line_MHz": 1.85}}}, "ground_state": {"method": "r²SCAN", "program": "our DFT code", "energy_above_hull_meV_per_atom": 0, "magnetic_order": "none"}, "notes_on_the_results": {"notes": ["At Ga, a coarser mesh of k-points changes the gradient by 6%.", "By Löwdin's projections, Ga's p orbital along the axis of Vzz holds 0.95 electrons, and the two across it 0.92 each on average. These counts move charge from anions to cations, so they compare only between sites with like neighbours, and to about 0.03 electron. In our tests an imbalance of under 0.2 electron followed the gradient poorly.", "The gradient at Pd1 and Pd2 is what is left of large parts that cancel. In our repeats of gradients over 0.3 × 10²¹ V/m² that passed our other checks, our DFT code's and VASP's sizes differed by over a quarter at 3 of 36 sites of Pd and 12 of 55 of Pt.", "At Mg1, Mg2, Mg3, Pd1 and Pd2, a coarser mesh of k-points may change the gradient by up to a quarter, or by 0.04 × 10²¹ V/m² where it is small.", "Where the asymmetry is near 1, Vzz's sign and axis say little."]}, "run_times": {"this_property": ["Our DFT code, r²SCAN single point with electric field gradients (12 atoms, 1,080 k-points): 17 s on 16 vCPUs (AMD EPYC).", "Our DFT code, r²SCAN single point with electric field gradients (12 atoms, 480 k-points): 34 s on 4 vCPUs (AMD EPYC).", "Our DFT code, r²SCAN single point (12 atoms, 480 k-points): 43 s on 4 vCPUs (AMD EPYC).", "Together these used 9.7 vCPU-minutes."]}}